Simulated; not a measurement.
{"formula": "KBaScF6", "space_group": "P-31c", "property": "Bader charges", "method": {"name": "r²SCAN, with Bader's analysis of the density", "program": "our DFT code", "known_error": "In our tests on over 100 crystals, our DFT code's and VASP's mean charges of an element differed by 0.01 e in the median, and by about 0.3 e at most, in perchlorates, where our DFT code's match a calculation with all the electrons."}, "notes": ["A Bader charge is not an oxidation state: in a salt it's usually smaller, and in an alloy it also counts how the atoms share the space.", "Our own script averages the atoms' charges, and gives any maximum of the density on a bond between two like atoms of a non-metal or metalloid to those atoms.", "The remaining notes are on the crystal's structure and ground state.", "The gap of a halide in r²SCAN is typically 25 to 35% too narrow, by our tests."], "structure": {"cell": {"a": 6.17, "c": 10.209}, "sites": [["K", "2c", "1/3", "2/3", 0.25], ["Ba", "2b", 0, 0, 0], ["Sc", "2d", "2/3", "1/3", 0.25], ["F", "12i", 0.0698, 0.3871, 0.6388]], "relaxed_in": "r²SCAN", "starting_structure": "a calculated one from the Alexandria database"}, "values": {"mean_charges_e": {"K": 0.89, "Ba": 1.76, "Sc": 2.24, "F": -0.82}, "mean_basin_volumes_Å3": {"K": 19.4, "Ba": 27.1, "Sc": 8.2, "F": 18.2}}, "ground_state": {"method": "r²SCAN", "program": "our DFT code", "energy_above_hull_meV_per_atom": 69, "magnetic_order": "none"}, "notes_on_the_results": {"notes": ["The basins leave out 3% of the cell, where the density is under 0.001 electrons per bohr³."]}, "run_times": {"this_property": ["Our DFT code, r²SCAN single point with Bader charges (18 atoms, 144 k-points): 25 s on 4 vCPUs (Intel Xeon)."]}}